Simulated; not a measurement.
{"formula": "Pr2MoB2O9", "space_group": "P-1", "property": "point defect", "of": {"defect": "O vacancy", "site": ["O", "2i", 0.3595, 0.0552, 0.378]}, "method": {"name": "r²SCAN supercell at one k-point, searched from several starting structures in PBEsol, corrected for its size, and set against HSE06's band edges", "program": "VASP 6.6.1, with our DFT code for the band edges and the permittivity, and pydefect 0.10.1 for the correction", "known_error": "Seven anion vacancies' levels were 0.6 eV from measured ones on average; formation energies were 0.5 eV off for Schottky and Frenkel pairs, nearly all in halides, and a like calculation of neutral oxygen vacancies was 0.8 eV off."}, "notes": ["Aligned by the mean electrostatic potential, HSE06's valence-band top lies 0.80 eV below r²SCAN's, and its conduction-band bottom 0.35 eV above r²SCAN's, whose gap is 3.58 eV with the supercell's settings. The 4f electrons of Pr are held in the core, so any band edge, level or trapping that they would bring is left out. Unless it is said below, a deep level stays put while those edges move, so its depth changes by that edge's shift.", "The competing phases have Pr only as trivalent, so a real phase with another valence could raise the defect's least cost.", "Only the nearest neighbours are listed, so longer bonds may be left out. In such a compound of Mo, HSE06's gap may be too wide as well as too narrow, and the levels' depths err with it. The edges' error also passes into the formation energies of charged states, and of those with a shallow or localised carrier.", "The remaining notes are on the crystal's structure and ground state.", "Pr is calculated as trivalent, with its 4f electrons held in the core, so their moment and levels are left out. Its PAW file is pslibrary's, regenerated with an added f projector that was set by agreement with VASP.", "Pr's filled 4f level can really lie above the anions' bands, and narrow the gap greatly.", "The gap in r²SCAN is usually too narrow, unless a real 4f level lies inside it."], "caution": "Some of these results are doubtful; see the notes after them.", "values": {"host_band_gap_eV": 4.73, "stable_charges": [2, 1, 0], "further_charges_may_be_stable": true, "transition_levels": [{"charges": "+2/+1", "above_valence_band_eV": 1.97, "below_conduction_band_eV": 2.76}, {"charges": "+1/0", "above_valence_band_eV": 3.33, "below_conduction_band_eV": 1.4}], "formation_energy_with_fermi_level_at_valence_band_top_eV": {"+2": -2.54, "+1": -0.57, "0": 2.77}, "formation_energy_with_fermi_level_in_mid_gap_eV": 1.8, "growth_for_these_energies": {"favours_the_defect": "most", "chemical_potentials_from_elements_at_0_K_eV": {"O": -2.44}, "in_equilibrium_with": ["solid PrBO₃ from the Materials Project", "solid MoO₂ from the Materials Project"]}, "opposite_growth": {"chemical_potentials_from_elements_at_0_K_eV": {"O": -1.1}, "in_equilibrium_with": ["O₂ gas at 1000 K and 1 bar"], "adds_to_formation_energy_eV": 1.34}, "unpaired_electrons": {"+2": 0, "+1": 1, "0": 0}, "capture_of_a_carrier": {"charge_before": 2, "captures": "electron", "zero_phonon_line_eV": 2.76, "relaxation_energy_eV": 1.35, "mean_phonon_energy_meV": 55, "huang_rhys_factor": null, "classical_barrier_to_nonradiative_capture_eV": 0.37, "emission_peak_if_radiative_eV": 1.42, "emission_width_at_300_K_eV": 0.72}}, "structure": {"cell": {"a": 5.311, "b": 7.036, "c": 10.633, "alpha": 74.89, "beta": 76.24, "gamma": 73.38}, "sites": [["Pr", "2i", 0.1304, 0.4204, 0.3145], ["Pr", "2i", 0.3449, 0.2948, 0.9519], ["Mo", "2i", 0.4666, 0.7905, 0.4193], ["B", "2i", 0.0425, 0.9114, 0.1369], ["B", "2i", 0.2386, 0.7483, 0.8443], ["O", "2i", 0.0248, 0.7182, 0.1448], ["O", "2i", 0.0471, 0.6444, 0.8599], ["O", "2i", 0.1904, 0.9569, 0.8151], ["O", "2i", 0.1925, 0.3165, 0.5567], ["O", "2i", 0.2663, 0.9754, 0.0765], ["O", "2i", 0.2677, 0.7093, 0.5697], ["O", "2i", 0.3595, 0.0552, 0.378], ["O", "2i", 0.4211, 0.6729, 0.2993], ["O", "2i", 0.4897, 0.6366, 0.8656]], "relaxed_in": "r²SCAN", "starting_structure": "a measured one from the Crystallography Open Database"}, "ground_state": {"method": "r²SCAN", "program": "our DFT code", "energy_above_hull_meV_per_atom": 0, "magnetic_order_without_4f_moments": "none"}, "notes_on_the_results": {"notes": ["Charges from +2 to 0 were calculated, in a supercell of 84 atoms whose images lie 10.0 Å apart. There, at one mean-value k-point, away from Γ, VASP relaxed eight defect structures with PBEsol, and then, with r²SCAN, the best at each charge that the defect held. A relaxation stops, often at its first step in the second functional, once it is predicted to gain under 4 meV more in the first or 8 meV in the second, and that gain is counted. One that runs out of steps may have up to 50 meV left. The size correction (after Kumagai and Oba) uses a static permittivity of 9.6 to 11.4 by axis. Of three sites it is on the one that is lowest at a charge of +2, by 0.00 and 0.44 eV in PBEsol. Its other charges were started only there, and on another site its levels may differ. Of the nine sites that O has, only three were calculated.", "At a charge of +2, one O atom nearby moves 1.1 Å, to lie between two empty sites, and then has 2 Mo at 1.86 to 1.95 Å, while one other O atom moves 0.6 Å towards the site. At a charge of +1, with one unpaired electron and 85% of the atoms' spin on one Mo, its nearest Mo (at first 1.75 Å away) moves about 0.05 Å outwards. At a charge of 0, its nearest Mo (at first 1.75 Å away) moves about 0.15 Å outwards.", "At a charge of +2 the defect can capture an electron from the conduction-band bottom, which frees 2.76 eV. The atoms then move, by 6.0 amu^½ Å in mass-weighted distance, and give 1.35 eV to phonons, so the emission peaks at 1.42 eV. Of that relaxation, 0.35 eV is the correction for the cell's size, mostly for the ions' polarisation beyond it. The motion and its forces are only those within the cell. By the forces that set off that motion, the phonons' mean energy is 55 meV, and so the Huang–Rhys factor is 24. That makes the band 0.64 eV wide at half its height in the cold, and 0.72 eV at 300 K. The two states' parabolas cross 0.37 eV up, which is the classical barrier to capture without light. Any error in HSE06's gap passes into these energies. Stiff modes rule the phonons' mean energy, and far softer ones the atoms' motion, so that Huang–Rhys factor can't be trusted. The electron is taken from its band's edge, though by this method it first traps itself in this crystal, by 1.02 eV, which would lower the zero-phonon line by as much. In our tests in GaN, this method's emission peaks were 0.15 to 0.9 eV too low.", "No run was made at a negative charge, since the search stops where PBEsol shows no level of the defect's own for more electrons, so such a state isn't ruled out.", "O₂ is taken as no richer than at 1000 K and 1 bar, and all else is at 0 K. With the Fermi level less than 1.27 eV above the valence-band top its energy is below zero, so it would form until it had pushed the Fermi level back."]}, "run_times": {"this_property": ["Our DFT code, r²SCAN single point (28 atoms, 24 k-points): 22 s on 4 vCPUs (AMD EPYC).", "Our DFT code, HSE06 single point with band energies (28 atoms, 18 k-points, bands at 5 k-points): 2.9 min on 16 vCPUs (AMD EPYC).", "Our DFT code, r²SCAN single point with band energies (28 atoms, 64 k-points, bands at 4 k-points): 13 s on 16 vCPUs (AMD EPYC).", "Our DFT code, r²SCAN DFPT Γ-point phonons, permittivity and Born charges with their ground state (28 atoms, 24 k-points): 31 min on 16 vCPUs (AMD EPYC).", "pydefect, finite-size charge corrections, 10 runs: 2 to 4 s each on 4 vCPUs (AMD EPYC), summing to 27 s.", "Its runs, timed or not, include those on the perfect crystal, and any on an element, but not those behind its hull of competing phases."]}}